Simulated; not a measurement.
{"formula": "Li2NiO2", "space_group": "Immm", "property": "Seebeck coefficient against doping and temperature", "of": {"carriers": "electrons"}, "method": {"name": "Boltzmann equation at a constant relaxation time, on HSE06's bands with spin–orbit coupling, as our own script fitted them to its levels and r²SCAN's", "program": "The DFT code and BoltzTraP2 26.3.1", "known_error": "In our only tests with gaps over 1 eV in r²SCAN, on three oxides and TiCoSb, whose gaps reach 2.2 eV, it fell short of all 14 measured coefficients, typically by a third."}, "notes": ["BoltzTraP2 interpolated the bands from 368 k-points that symmetry leaves distinct, and misses further points near the edges by about 1 meV.", "Each mass is that of one parabolic band with as many electrons and the same conductivity or Seebeck coefficient.", "The values without an axis are for grains of all orientations side by side.", "While one sign of carrier conducts, the coefficient depends on how the relaxation time changes with energy, and not on its length. The second set of values has scattering in proportion to the density of states, which in doped crystals missed measurements by more, nearly always falling short, and sometimes had the wrong sign.", "Doping only moves the Fermi level in the static crystal's bands, which is crude at 10²¹ per cm³. Phonon drag and polarons are left out, and whether the crystal can be so doped or so heated isn't calculated.", "The remaining notes are on the crystal's structure and ground state.", "A real form can lie above another if it is made at high pressure or temperature. DFT can also misrank two forms, as r²SCAN puts rutile above anatase, and hcp Co above bcc.", "In a compound of low-spin Fe, Co or Ni without moments, the gap in r²SCAN+U can be too wide as well as too narrow."], "caution": "Some of these results are doubtful; see the notes after them.", "values": {"net_doping_per_cm3": [1e+18, 1e+19, 1e+20, 1e+21], "seebeck_coefficient_microvolt_per_K": {"300 K": [-637, -439, -246, -90], "600 K": [-734, -536, -339, -160], "900 K": [-794, -596, -398, -211]}, "seebeck_coefficient_with_scattering_by_density_of_states_microvolt_per_K": {"300 K": [-581, -384, -195, -50], "600 K": [-670, -472, -276, -97], "900 K": [-723, -524, -327, -139]}, "seebeck_coefficient_by_axis_microvolt_per_K": {"a": {"300 K": [-638, -440, -247, -91], "600 K": [-735, -537, -341, -162], "900 K": [-797, -599, -402, -214]}, "b": {"300 K": [-635, -437, -244, -86], "600 K": [-731, -532, -336, -158], "900 K": [-792, -594, -397, -210]}, "c": {"300 K": [-637, -439, -246, -88], "600 K": [-731, -533, -337, -157], "900 K": [-788, -590, -393, -204]}}, "conductivity_over_relaxation_time_1e18_per_ohm_m_s": {"300 K": [0.019, 0.19, 1.9, 17], "600 K": [0.017, 0.17, 1.7, 16], "900 K": [0.015, 0.15, 1.4, 13]}, "conductivity_over_relaxation_time_by_axis_1e18_per_ohm_m_s": {"a": {"300 K": [0.034, 0.34, 3.4, 31], "600 K": [0.03, 0.3, 3.0, 28], "900 K": [0.026, 0.26, 2.6, 24]}, "b": {"300 K": [0.0041, 0.041, 0.41, 3.6], "600 K": [0.0036, 0.036, 0.36, 3.2], "900 K": [0.003, 0.03, 0.3, 2.8]}, "c": {"300 K": [0.019, 0.19, 1.9, 18], "600 K": [0.017, 0.17, 1.7, 16], "900 K": [0.014, 0.14, 1.4, 13]}}, "fermi_level_above_the_conduction_band_bottom_eV": {"300 K": [-0.13, -0.07, 0.0, 0.11], "600 K": [-0.31, -0.19, -0.07, 0.08], "900 K": [-0.53, -0.35, -0.17, 0.03]}, "conductivity_mass_in_electron_masses": {"300 K": [1.5, 1.5, 1.5, 1.6], "600 K": [1.6, 1.6, 1.7, 1.8], "900 K": [1.9, 1.9, 1.9, 2.1]}, "seebeck_mass_in_electron_masses": {"300 K": [3.0, 3.0, 3.1, 3.2], "600 K": [3.2, 3.2, 3.2, 3.4], "900 K": [3.4, 3.4, 3.4, 3.5]}, "highest_power_factor_over_relaxation_time_1e10_W_per_m_K2_s": {"300 K": 15, "600 K": 40, "900 K": 60}, "doping_at_that_power_factor_per_cm3": {"300 K": 4e+20, "600 K": 1e+21, "900 K": 1e+21}, "seebeck_coefficient_at_that_power_factor_microvolt_per_K": {"300 K": -138, "600 K": -160, "900 K": -211}, "gap_of_these_bands_eV": 3.79}, "structure": {"cell": {"a": 2.769, "b": 3.738, "c": 8.918}, "sites": [["Li", "4i", 0, 0, 0.2995], ["Ni", "2a", 0, 0, 0], ["O", "4j", 0.5, 0, 0.1423]], "relaxed_in": "r²SCAN+U (U = 2.4 eV on Ni)", "starting_structure": "a measured one from the Crystallography Open Database"}, "ground_state": {"method": "r²SCAN+U", "program": "dft", "energy_above_hull_meV_per_atom": 56, "magnetic_order": "none"}, "notes_on_the_results": {"notes": ["The bands are r²SCAN's, corrected by a fit to HSE06's own levels at 79 k-points. Near the edges the fit misses a point that is left out of it by about 5 meV, on average.", "The bands have a gap of 3.79 eV, against a gap of 1.18 eV in r²SCAN with spin–orbit coupling.", "Within 0.3 eV of their bottom, the conduction bands have minima at a point near k = (0.27, 0, 1) (2 valleys) and at the zone-boundary point k = (0.5, 0.5, 0.5) (2 valleys, 0.27 eV higher). Here k is in the reciprocal axes of the conventional cell. Valleys with a barrier of under 15 meV between them count as one.", "The highest power factor is sought among the dopings of 10¹⁷ to 10²¹ per cm³ that give the coefficient the carriers' own sign, and leave the Fermi level within 0.5 eV of the gap. At 600 and 900 K it is still rising at one of those limits.", "The remaining notes are on the crystal's structure and ground state.", "The crystal lies 56 meV per atom above another structure of this formula, one from the Materials Project in space group P-3m1."]}, "run_times": {"this_property": ["r²SCAN single point, 2 runs (5 atoms): 4 s (200 k-points) and 8 s (972 k-points) on 4 vCPUs (AMD EPYC).", "r²SCAN single point with band energies, 3 runs (5 atoms, 200 k-points): from 4 s (bands at 15 k-points) to 6 s (bands at 38 k-points) on 4 vCPUs (AMD EPYC), summing to 15 s.", "r²SCAN+SOC single point with band energies, 2 runs (5 atoms, 200 k-points): 8 s (bands at 166 k-points) and 9 s (bands at 215 k-points) on 16 vCPUs (AMD EPYC).", "r²SCAN+SOC single point with band energies, 2 runs (5 atoms, 200 k-points, bands at 31 k-points): 10 to 11 s each on 4 vCPUs (Intel Xeon).", "Gaussian-process model of a hybrid's correction to the bands, 3 runs: 2 s each on 4 vCPUs (AMD EPYC), summing to 6 s.", "HSE06+SOC single point with band energies, 2 runs (5 atoms, 144 k-points, light settings): 18 s (bands at 28 k-points) and 18 s (bands at 20 k-points) on 16 vCPUs (AMD EPYC).", "BoltzTraP2, band interpolation and Boltzmann transport (5 atoms, 4 bands, 368 irreducible k-points): 8 s on 4 vCPUs (AMD EPYC).", "BoltzTraP2, band interpolation and search for valleys (5 atoms, 4 bands, 368 irreducible k-points): 4 s on 4 vCPUs (AMD EPYC).", "Together these used 19 vCPU-minutes."]}}